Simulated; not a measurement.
{"formula": "Pd12AgBi3", "space_group": "P4/mmm", "property": "relaxed structure and formation energy", "method": {"name": "r²SCAN", "program": "dft", "known_error": "On alloys and other crystals with few anions or none in our tests, it missed measured formation enthalpies by 0.05 eV per atom and volumes by 1.5% on average. Its competing phases and elements may have used any of our builds. Put on one zero, their energies agreed within 0.13 meV per atom in nine of ten, but about one magnetic run in fifty ended in another state."}, "notes": ["A learned potential took the relaxation's first steps, and DFT finished it. No distortion of lower symmetry was looked for, except any that an order of spins or orbitals brings, so the crystal may be unstable against one.", "The hull is built from a list of measured and predicted phases of these elements, in the same method. Most of those were relaxed by a learned potential and then loosely by DFT, which in a few left the potential's cell as it was.", "In our tests the cohesive energies of 22 transition metals missed by 0.4 eV per atom on average, and a compound carries its elements' errors in proportion.", "Without spin–orbit coupling, which lowers free atoms of Tl, Pb, Bi and Po, the cohesive energy is too high.", "The states at the Fermi level are averaged over about 0.1 eV.", "A label such as Pd1 counts that element's sites, in the structure's order.", "The formation energy is relative to fcc Pd (ferromagnetic in r²SCAN, unlike the real metal; the moments lower that metal by about 10 meV per Pd atom), fcc Ag and rhombohedral Bi.", "Our list of phases has no other structure of this formula, so none was compared."], "values": {"formation_energy_eV_per_atom": -0.203, "energy_above_hull_meV_per_atom": 2, "cohesive_energy_eV_per_atom": 3.89, "band_gap_eV": 0.0, "states_at_fermi_level_per_eV_per_atom": 0.31, "unenhanced_sommerfeld_coefficient_mJ_per_K2_per_mol_of_atoms": 0.73, "density_g_per_cm3": 12.44, "volume_Å3_per_atom": 16.79, "magnetic_order": "none", "formation_energy_with_spin_orbit_eV_per_atom": -0.159, "band_gap_with_spin_orbit_eV": 0.0, "states_at_fermi_level_with_spin_orbit_per_eV_per_atom": 0.31, "dimensions_of_bonding": 3, "is_polar": false, "nearest_neighbours_Å": {"Pd–Bi": 2.78, "Pd–Ag": 2.81, "Pd–Pd": 2.81}, "neighbours": {"Pd1": "8 Pd at 2.81 Å and 4 Ag at 2.88 Å [cuboctahedron]", "Pd2 and Pd3": "4 Bi at 2.88 to 2.89 Å and 8 Pd at 2.84 to 2.96 Å [cuboctahedron]", "Pd4": "2 Bi at 2.78 Å, 8 Pd (2 at 2.81, 4 at 2.88 and 2 at 2.96 Å) and 2 Ag at 2.81 Å [cuboctahedron]", "Pd5": "8 Pd (2 at 2.84 and 6 at 2.88 Å) and 4 Bi (2 at 2.88 and 2 at 3.02 Å) [cuboctahedron]", "Ag": "12 Pd (8 at 2.81 and 4 at 2.88 Å) [cuboctahedron]", "Bi1 and Bi2": "12 Pd at 2.78 to 3.02 Å [cuboctahedron]"}, "shortest_distances_of_other_pairs_Å": {"Ag–Bi": 3.84}, "lowest_mixture_of_other_formulas": [{"formula": "Pd5Bi", "space_group": "C2/m", "share_of_atoms": 0.375, "formation_energy_eV_per_atom": -0.195, "structure_is_from": "Alexandria"}, {"formula": "Pd3Bi", "space_group": "Pmma", "share_of_atoms": 0.375, "formation_energy_eV_per_atom": -0.239, "structure_is_from": "the Materials Project"}, {"formula": "Pd5Ag2Bi", "space_group": "I4/mmm", "share_of_atoms": 0.25, "formation_energy_eV_per_atom": -0.169, "structure_is_from": "Alexandria"}], "energy_above_that_mixture_meV_per_atom": 2}, "structure": {"cell": {"a": 4.068, "c": 16.233}, "sites": [["Pd", "1a", 0, 0, 0], ["Pd", "1b", 0, 0, 0.5], ["Pd", "2g", 0, 0, 0.2524], ["Pd", "4i", 0, 0.5, 0.1196], ["Pd", "4i", 0, 0.5, 0.3741], ["Ag", "1c", 0.5, 0.5, 0], ["Bi", "1d", 0.5, 0.5, 0.5], ["Bi", "2h", 0.5, 0.5, 0.2367]], "relaxed_in": "r²SCAN", "before_relaxation": {"source": "a calculated one from the Alexandria database", "space_group": "P4/mmm", "cell": {"a": 4.108, "c": 16.387}, "sites": [["Pd", "1a", 0, 0, 0], ["Pd", "1b", 0, 0, 0.5], ["Pd", "2g", 0, 0, 0.2524], ["Pd", "4i", 0, 0.5, 0.1199], ["Pd", "4i", 0, 0.5, 0.374], ["Ag", "1c", 0.5, 0.5, 0], ["Bi", "1d", 0.5, 0.5, 0.5], ["Bi", "2h", 0.5, 0.5, 0.2373]]}}, "notes_on_the_results": {"notes": ["The values with spin–orbit coupling rest on a further run, with no atom moved. All the others leave it out. In our tests on four compounds of Pb, formation energies lay 0.12 eV per atom below measured enthalpies on average without the coupling, and 0.03 below with it. The coupling's change in the states at the Fermi level is only rough, above all near a band's edge, since its tetrahedra aren't corrected for the bands' curvature.", "The relaxed crystal is itself among the listed phases, one from Alexandria.", "No lower state came from starting with parallel or opposed spins."]}, "run_times": {"relaxation_and_ground_state": ["The learned potential PET-MAD, first guess at the structure, which DFT may not use (16 atoms): 21 s on 4 vCPUs (AMD EPYC).", "r²SCAN single point, 5 runs (16 atoms): from 28 s (144 k-points, light settings) to 65 s (144 k-points, spin-polarised, light settings) on 4 vCPUs (Intel Xeon), summing to 3.8 min.", "r²SCAN single point, 4 runs: from 15 s to 29 s (both of those: 32 atoms, 72 k-points, spin-polarised, light settings) on 16 vCPUs (AMD EPYC), summing to 86 s.", "r²SCAN relaxation (16 atoms, 243 k-points, 5 steps): 10 s on 16 vCPUs (AMD EPYC).", "r²SCAN single point with band energies (16 atoms, 196 k-points, bands at 103 k-points): 28 s on 16 vCPUs (Intel Xeon).", "r²SCAN single point with density of states (16 atoms, 98 k-points, 784-point k-mesh for the density of states): 16 s on 16 vCPUs (AMD EPYC).", "r²SCAN+SOC single point with density of states (16 atoms, 98 k-points, 784-point k-mesh for the density of states): 97 s on 16 vCPUs (Intel Xeon).", "Together these used 80 vCPU-minutes."]}}